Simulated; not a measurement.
{"formula": "B6O", "space_group": "R-3m", "property": "the elastic constants, and the bulk, shear and Young's moduli", "method": {"name": "small strains, starting from the crystal as relaxed in vdW-DF3-opt2", "program": "VASP 6.6.1", "run_in": "vdW-DF3-opt2", "as_run": ["VASP strained the relaxed crystal, in vdW-DF3-opt2."], "in_general": "The cell is strained slightly along each independent direction, its atoms are relaxed, and the elastic constants are read from the stresses, in the ground state's own method and magnetic order. The moduli are Hill's means for a dense polycrystal at 0 K. They say how a perfect crystal gives at first, and nothing of when it yields or breaks. Our DFT code, VASP or ABINIT gives the forces and stresses, and our own scripts fit the constants to them. Outside our DFT code they also relax the atoms, and they correct VASP's stress for its cutoff."}, "notes": ["VASP strained the relaxed crystal, in vdW-DF3-opt2."], "values": {"bulk_modulus_in_GPa": 231, "shear_modulus_in_GPa": 206, "Young's_modulus_in_GPa": 477}, "structure": {"cell": {"a": 5.377, "c": 12.263}, "sites": [["B", "18h", 0.1104, 0.8896, 0.3873], ["B", "18h", 0.1582, 0.8418, 0.1403], ["O", "6c", 0, 0, 0.1211]], "relaxed_in": "vdW-DF3-opt2", "starting_structure": "a measured one from the Crystallography Open Database"}, "notes_on_the_results": {"notes": ["Elastic constants in GPa (atoms relaxed under strains of about 1%, x along a and y in the plane of a and b): C₁₁ = 588, C₁₂ = 127, C₁₃ = 53.4, C₃₃ = 462, C₄₄ = 176, C₁₄ = 24.0.", "A polycrystal, by Hill's mean: bulk modulus 231 GPa, shear modulus 206 GPa, Young's modulus 477 GPa, Poisson's ratio 0.16."]}, "run_times": {"this_calculation": ["The learned potential PET-OMat, finite-difference Hessian to precondition DFT's relaxation, 4 runs (14 atoms): 9 to 10 s each on 4 vCPUs (Intel Xeon), summing to 39 s.", "VASP, vdW-DF3-opt2 relaxation in a fixed cell for the elastic constants, 4 runs (14 atoms, 6×6×6 k-mesh, 3 steps): 2.1 to 2.4 min each on 16 vCPUs, summing to 9.1 min.", "Together these used 2.5 vCPU-hours."]}}